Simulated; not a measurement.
{"formula": "BaS", "space_group": "Fm-3m", "property": "the electronic and static permittivities, Born charges and optical vibrations at Γ", "method": {"name": "the dielectric response, starting from the crystal as relaxed in revPBE", "program": "our DFT code", "run_in": "revPBE", "as_run": ["Our DFT code calculated the response to a field and the vibrations at Γ by perturbation theory in revPBE, for the relaxed crystal."], "by_quantity": ["birefringence: revPBE, of the electrons alone, at long wavelengths; in size", "refractive index: revPBE, of the electrons alone, at long wavelengths"], "in_general": "Perturbation theory gives the electronic permittivity and, except in most magnets, the Born charges. Where it can't take the ground state's functional, another stands in. Harmonic vibrations give the ions' part. Against measurements, r²SCAN's electronic permittivity was typically 5% off (HSE06's 2%), at worst 31% high or 66% low, and the top frequency 3%. Across 120 crystals, r²SCAN's static permittivity was typically 4% off below 20, and 21% above. Our DFT code gives the electrons' response and force constants. A repeat uses VASP. Our own scripts take slopes where runs give only forces or Berry phases, impose symmetry and sum rules, find the modes, and apply Gonze and Lee's formulas."}, "notes": ["Our DFT code calculated the response to a field and the vibrations at Γ by perturbation theory in revPBE, for the relaxed crystal."], "structure": {"cell": {"a": 6.49}, "sites": [["Ba", "4a", 0, 0, 0], ["S", "4b", 0.5, 0.5, 0.5]], "relaxed_in": "revPBE", "starting_structure": "a measured one from the Crystallography Open Database"}, "values": {"electronic_permittivity": 4.6, "static_permittivity": 16.3, "refractive_index": 2.145, "birefringence": 0, "lowest_optical_vibration_at_Γ_in_cm⁻¹": 127, "highest_vibration_at_Γ_without_the_longitudinal_shift_in_cm⁻¹": 127, "highest_vibration_at_Γ_with_the_longitudinal_shift_in_cm⁻¹": 238}, "notes_on_the_results": {"notes": ["Electronic permittivity ε∞, with the ions held: 4.60. Well below the gap and above the vibrations, the mean gives a refractive index of 2.145.", "Born charges in e, as means over directions: Ba +2.60, S −2.60.", "Static permittivity, with the ions free and the cell held: 16.3. The ions' part comes from the vibration at 127 cm⁻¹, whose kinetic energy is 81% S and 19% Ba.", "Optical vibrations at Γ, without the longitudinal shift, in cm⁻¹: 127* (×3). Those marked * are infrared-active. With the field that a long polar wave brings, the highest frequency in any direction is 238 cm⁻¹."]}, "run_times": {"this_calculation": ["Our DFT code, revPBE DFPT Γ-point phonons, permittivity and Born charges with their ground state (2 atoms, 6×6×6 k-mesh, 6×6×6 k-mesh for the field's response in a reduced basis): 27 s on 4 vCPUs (Intel Xeon)."]}}